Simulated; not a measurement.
{"series": "F atoms through openings in monolayer 1H-WS₂", "what_changes": "the opening", "about": "These values are gathered from the members' own records, and the series may have further members that aren't given here. A pair of members is compared in the methods that have both. The methods disagree on it if two put it in opposite orders, each by more than any stated margin, and it's otherwise too close to tell if one is within that margin. Signs are counted likewise. A percentage is null where the mean size is within the margin. Agreement between methods doesn't show that they're right.", "quantities": [{"quantity": "the barrier for one neutral atom to pass through, from where it lands on the upper face (0 where it falls into the opening; a low one can hide a deep trap, as it leaves out the energy to get away), in eV", "methods_and_checks": ["Plane-wave PAW DFT in VASP 6.6.1, on a neutral, free-standing sheet. r²SCAN+rVV10 (in TaS₂ and NbS₂, rev-vdW-DF2) relaxed the minima and paths, which the learned potential PET-MAD-S 1.6 proposed, and the other functionals are single points at its structures. Energies are static, with no zero-point terms. This kind missed its only measured barrier: r²SCAN+rVV10 gives 4.2 eV for H through flat graphene, four times the 1.0 eV that one lab infers for it (Sun et al., arXiv:1912.09220), perhaps of another process. H's binding to graphene is within 3% of a value inferred from its lifetime on graphite, and Si's bond in graphene's vacancy within 4% of its imaged length. Six of seven observed sites or moments are right. The exception is H on h-BN, which is seen on B in a thin film, and here rests unbonded. Nothing is checked for the chalcogenides, or for a barrier at a defect. The search can miss a lower path or minimum. Two random cases that were searched again, harder and from another seed, gave the same within 1 meV, which is too few to say how often. The cell's size is still untested for atoms. The other functionals are at the main one's lattice constant, so part of their spread is strain. In graphene and h-BN, RPBE gains about 0.8 eV for each Å by which the sheet's bonds lengthen in all, which can be most of a low barrier, and rev-vdW-DF2 a third of that. "], "members": [{"member": "no defect", "note": "In r²SCAN+rVV10 the top lies 2.2 eV over the free atom, so a landed atom leaves the sheet more easily than it passes, unless leaving has as high a barrier, which wasn't calculated.", "r²SCAN+rVV10": 3.54, "HSE06+D3(BJ)": 3.62, "rev-vdW-DF2": 3.43, "RPBE+D3(0)": 3.92}, {"member": "one S vacancy in the upper face", "note": "In r²SCAN+rVV10 the top lies 2.0 eV over the free atom, so a landed atom leaves the sheet more easily than it passes, unless leaving has as high a barrier, which wasn't calculated.", "r²SCAN+rVV10": 6.16, "HSE06+D3(BJ)": 6.42, "rev-vdW-DF2": 5.81, "RPBE+D3(0)": 6.05}, {"member": "two S vacancies, one in each face and as close as they can be", "note": "In r²SCAN+rVV10 the top lies 1.1 eV under the free atom, so the barrier and any rate are only those of moving between two bound sites, and not of getting free.", "r²SCAN+rVV10": 3.03, "HSE06+D3(BJ)": 2.69, "rev-vdW-DF2": 3.26, "RPBE+D3(0)": 3.22}], "agreement": {"margin": 0.1, "all methods": {"on_each_member's_sign": {"agree": 3, "disagree": 0}, "on_each_pair's_order": {"agree": 3, "disagree": 0}}, "HSE06+D3(BJ) against r²SCAN+rVV10": {"on_each_member's_sign": {"agree": 3, "disagree": 0}, "on_each_pair's_order": {"agree": 3, "disagree": 0}, "mean_difference": 0.0, "mean_absolute_difference_as_percent_of_the_mean_size": 5.3, "mean_absolute_difference_in_changes_between_members_as_percent_of_their_mean_size": 19.2}, "rev-vdW-DF2 against r²SCAN+rVV10": {"on_each_member's_sign": {"agree": 3, "disagree": 0}, "on_each_pair's_order": {"agree": 3, "disagree": 0}, "mean_difference": -0.0767, "mean_absolute_difference_as_percent_of_the_mean_size": 5.4, "mean_absolute_difference_in_changes_between_members_as_percent_of_their_mean_size": 18.5}, "RPBE+D3(0) against r²SCAN+rVV10": {"on_each_member's_sign": {"agree": 3, "disagree": 0}, "on_each_pair's_order": {"agree": 3, "disagree": 0}, "mean_difference": 0.153, "mean_absolute_difference_as_percent_of_the_mean_size": 5.3, "mean_absolute_difference_in_changes_between_members_as_percent_of_their_mean_size": 15.7}}}, {"quantity": "the atom's binding energy in the deepest minimum that was found at the opening with the sheet's atoms in their places, from the free atom (positive where it binds), in eV", "methods_and_checks": ["Plane-wave PAW DFT in VASP 6.6.1, on a neutral, free-standing sheet. r²SCAN+rVV10 (in TaS₂ and NbS₂, rev-vdW-DF2) relaxed the minima and paths, which the learned potential PET-MAD-S 1.6 proposed, and the other functionals are single points at its structures. Energies are static, with no zero-point terms. This kind missed its only measured barrier: r²SCAN+rVV10 gives 4.2 eV for H through flat graphene, four times the 1.0 eV that one lab infers for it (Sun et al., arXiv:1912.09220), perhaps of another process. H's binding to graphene is within 3% of a value inferred from its lifetime on graphite, and Si's bond in graphene's vacancy within 4% of its imaged length. Six of seven observed sites or moments are right. The exception is H on h-BN, which is seen on B in a thin film, and here rests unbonded. Nothing is checked for the chalcogenides, or for a barrier at a defect. The search can miss a lower path or minimum. Two random cases that were searched again, harder and from another seed, gave the same within 1 meV, which is too few to say how often. The cell's size is still untested for atoms. The other functionals are at the main one's lattice constant, so part of their spread is strain. In graphene and h-BN, RPBE gains about 0.8 eV for each Å by which the sheet's bonds lengthen in all, which can be most of a low barrier, and rev-vdW-DF2 a third of that. "], "members": [{"member": "no defect", "r²SCAN+rVV10": 1.31, "HSE06+D3(BJ)": 1.04, "rev-vdW-DF2": 1.68, "RPBE+D3(0)": 1.4}, {"member": "one S vacancy in the upper face", "r²SCAN+rVV10": 4.16, "HSE06+D3(BJ)": 3.94, "rev-vdW-DF2": 4.19, "RPBE+D3(0)": 3.71}, {"member": "two S vacancies, one in each face and as close as they can be", "r²SCAN+rVV10": 4.16, "HSE06+D3(BJ)": 3.92, "rev-vdW-DF2": 4.19, "RPBE+D3(0)": 3.66}], "agreement": {"margin": 0.1, "all methods": {"on_each_member's_sign": {"agree": 3, "disagree": 0}, "on_each_pair's_order": {"agree": 2, "disagree": 0, "too_close_to_tell": 1}}, "HSE06+D3(BJ) against r²SCAN+rVV10": {"on_each_member's_sign": {"agree": 3, "disagree": 0}, "on_each_pair's_order": {"agree": 2, "disagree": 0, "too_close_to_tell": 1}, "mean_difference": -0.243, "mean_absolute_difference_as_percent_of_the_mean_size": 7.6, "mean_absolute_difference_in_changes_between_members_as_percent_of_their_mean_size": 1.8}, "rev-vdW-DF2 against r²SCAN+rVV10": {"on_each_member's_sign": {"agree": 3, "disagree": 0}, "on_each_pair's_order": {"agree": 2, "disagree": 0, "too_close_to_tell": 1}, "mean_difference": 0.143, "mean_absolute_difference_as_percent_of_the_mean_size": 4.5, "mean_absolute_difference_in_changes_between_members_as_percent_of_their_mean_size": 11.9}, "RPBE+D3(0) against r²SCAN+rVV10": {"on_each_member's_sign": {"agree": 3, "disagree": 0}, "on_each_pair's_order": {"agree": 2, "disagree": 0, "too_close_to_tell": 1}, "mean_difference": -0.287, "mean_absolute_difference_as_percent_of_the_mean_size": 10.8, "mean_absolute_difference_in_changes_between_members_as_percent_of_their_mean_size": 20.7}}}]}